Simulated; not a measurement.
{"formula": "Ni2PdSb", "space_group": "Pmmn", "property": "relaxed structure and formation energy", "method": {"name": "r²SCAN", "program": "dft", "known_error": "On compounds other than oxides and halides in our tests, it missed measured formation enthalpies by 0.06 eV per atom and volumes by 1.6% on average. Its competing phases and elements may have used any of our builds. Put on one zero, their energies agreed within 0.13 meV per atom in nine of ten, but about one magnetic run in fifty ended in another state."}, "notes": ["A learned potential took the relaxation's first steps, and DFT finished it. No distortion of lower symmetry was looked for, except any that an order of spins or orbitals brings, so the crystal may be unstable against one.", "The values with spin–orbit coupling rest on a further run, with no atom moved. All the others leave it out.", "The hull is built from a list of measured and predicted phases of these elements, in the same method. Most of those were relaxed by a learned potential and then loosely by DFT, which in a few left the potential's cell as it was.", "In our tests the cohesive energies of 22 transition metals missed by 0.4 eV per atom on average, and a compound carries its elements' errors in proportion.", "The states at the Fermi level are averaged over about 0.1 eV."], "structure": {"origin_choice": 2, "cell": {"a": 4.326, "b": 5.682, "c": 4.494}, "sites": [["Ni", "4e", 0.25, 0.001, 0.1875], ["Pd", "2a", 0.25, 0.25, 0.6919], ["Sb", "2b", 0.25, 0.75, 0.7087]], "relaxed_in": "r²SCAN", "before_relaxation": {"source": "a calculated one from the Alexandria database", "space_group": "Pmmn", "origin_choice": 2, "cell": {"a": 4.368, "b": 5.652, "c": 4.624}, "sites": [["Ni", "4e", 0.25, 0.0015, 0.1778], ["Pd", "2a", 0.25, 0.25, 0.6822], ["Sb", "2b", 0.25, 0.75, 0.7041]]}}, "values": {"formation_energy_eV_per_atom": -0.158, "energy_above_hull_meV_per_atom": 76, "cohesive_energy_eV_per_atom": 4.15, "band_gap_eV": 0.0, "states_at_fermi_level_per_eV_per_atom": 0.63, "unenhanced_sommerfeld_coefficient_mJ_per_K2_per_mol_of_atoms": 1.49, "density_g_per_cm3": 10.39, "volume_Å3_per_atom": 13.81, "magnetic_order": "none", "formation_energy_with_spin_orbit_eV_per_atom": -0.153, "band_gap_with_spin_orbit_eV": 0.0, "states_at_fermi_level_with_spin_orbit_per_eV_per_atom": 0.63, "dimensions_of_bonding": 3, "is_polar": false, "nearest_neighbours_Å": {"Ni–Sb": 2.58, "Ni–Pd": 2.64}, "neighbours": {"Ni": "4 Sb (1 at 2.58, 2 at 2.63 and 1 at 2.74 Å), 4 Pd (1 at 2.64, 2 at 2.65 and 1 at 2.67 Å) and 4 Ni (2 at 2.74, 1 at 2.83 and 1 at 2.85 Å) [anticuboctahedron]", "Pd": "8 Ni (2 at 2.64, 4 at 2.65 and 2 at 2.67 Å) and 4 Sb (2 at 2.81 and 2 at 2.84 Å) [anticuboctahedron]", "Sb": "8 Ni (2 at 2.58, 4 at 2.63 and 2 at 2.74 Å) and 4 Pd (2 at 2.81 and 2 at 2.84 Å) [anticuboctahedron]"}, "shortest_distances_of_other_pairs_Å": {"Pd–Pd": 3.97}, "lowest_mixture_of_other_formulas": [{"formula": "Pd8Sb3", "space_group": "R-3c", "share_of_atoms": 0.344, "formation_energy_eV_per_atom": -0.45, "structure_is_from": "the Materials Project"}, {"formula": "Ni", "share_of_atoms": 0.344}, {"formula": "NiSb", "space_group": "P6_3/mmc", "share_of_atoms": 0.312, "formation_energy_eV_per_atom": -0.255, "structure_is_from": "the Materials Project"}], "energy_above_that_mixture_meV_per_atom": 76}, "notes_on_the_results": {"notes": ["The formation energy is relative to ferromagnetic fcc Ni, fcc Pd (ferromagnetic in r²SCAN, unlike the real metal; the moments lower that metal by about 10 meV per Pd atom) and rhombohedral Sb.", "Another structure of this formula, one built by analogy with a form of Ni₂PdP, in space group Cmcm, lies 91 meV per atom above the crystal.", "No lower state came from starting with parallel or opposed spins."]}, "run_times": {"relaxation_and_ground_state": ["The learned potential PET-OMat, first guess at the structure, which DFT may not use (8 atoms): 10 s on 4 vCPUs (AMD EPYC).", "r²SCAN single point, 10 runs (8 atoms): from 8 s (300 k-points, light settings) to 28 s (300 k-points, spin-polarised, light settings) on 4 vCPUs (AMD EPYC), summing to 3.0 min.", "r²SCAN single point, 2 runs (16 atoms, 150 k-points, spin-polarised, light settings): 9 to 12 s each on 16 vCPUs (AMD EPYC).", "r²SCAN relaxation (8 atoms, 350 k-points, 6 steps): 5 s on 16 vCPUs (AMD EPYC).", "r²SCAN single point with band energies (8 atoms, 420 k-points, bands at 354 k-points): 11 s on 16 vCPUs (AMD EPYC).", "r²SCAN single point with density of states (8 atoms, 245 k-points, 1,960-point k-mesh for the density of states): 10 s on 16 vCPUs (AMD EPYC).", "r²SCAN+SOC single point with density of states (8 atoms, 245 k-points, 1,960-point k-mesh for the density of states): 31 s on 16 vCPUs (AMD EPYC).", "Together these used 33 vCPU-minutes."]}}